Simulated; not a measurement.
{"formula": "BaGaSi", "space_group": "P-6m2", "property": "orbital make-up of the electronic states", "method": {"name": "r²SCAN, with Löwdin's projections of the states", "program": "our DFT code", "known_error": "In our tests on 61 crystals, our DFT code and VASP agreed within 0.05 eV on a centre and 1 point on a share nine times in ten, but another choice of orbitals often changes a share by 10 to 60% of itself, and typically moves a centre by 0.1 eV, or by 0.3 for an early metal's d and 0.7 for a metal's p."}, "notes": ["Our DFT code projects the states on free atoms' orbitals, made orthogonal by Löwdin's method, and our own script averages over energy, so counts and shares are approximate.", "A shell's centre is the mean energy of the middle 80% of its filled states, over all its element's atoms, and its marks are the means around their 10% and 90% points. Its count includes its share of the bonds, so a formally empty shell has one too.", "Energies are from the Fermi level, and states are counted down to −17 eV. A shell may have gaps between its marks, so its centre is a mean and needn't be a level. Weight in a distant band can pull a mark far out, and the centre too.", "Densities of states are of both spins, and are converged to about 5%, except beside narrow peaks and in dips. Those at the Fermi level are averaged over about 0.1 eV, so beside a steep edge they take in its tail.", "The rest of the states lies in shells that aren't named, such as most elements' outer s, or in no orbital, as between the atoms. Most metals' empty p shells aren't projected on, so their neighbours' counts and shares take in part of that weight.", "The empty d shell of Ba is projected on for the shares, and not for the counts.", "The d shell of Ba is wide enough to take in part of the neighbours' states, so its weight at the Fermi level can be too high.", "These states are calculated without spin–orbit coupling, which would split Ba 5p."], "structure": {"cell": {"a": 4.234, "c": 5.164}, "sites": [["Ba", "1a", 0, 0, 0], ["Ga", "1d", "1/3", "2/3", 0.5], ["Si", "1f", "2/3", "1/3", 0.5]], "relaxed_in": "r²SCAN", "starting_structure": "a calculated one from the Materials Project"}, "values": {"filled_shells": {"Ba 5p": {"electrons_per_atom": 6.0, "centre_eV": -13.77, "lower_mark_eV": -14.1, "upper_mark_eV": -13.0}, "Ga 4s": {"electrons_per_atom": 1.1, "centre_eV": -7.29, "lower_mark_eV": -9.8, "upper_mark_eV": -4.0}, "Ga 4p": {"electrons_per_atom": 2.7, "centre_eV": -3.1, "lower_mark_eV": -9.3, "upper_mark_eV": -0.4}, "Si 3p": {"electrons_per_atom": 3.3, "centre_eV": -2.87, "lower_mark_eV": -7.2, "upper_mark_eV": -1.2}}, "states_at_the_fermi_level_per_eV_per_atom": 0.4, "mean_states_per_eV_per_atom_in_ranges_from_the_fermi_level": {"−1.5 to 0 eV": 0.32, "−0.3 to 0 eV": 0.45, "0 to 0.3 eV": 0.39, "0 to 1.5 eV": 0.43}, "shares_at_the_fermi_level_percent": {"Ba 5d": 56, "Ga 4p": 23, "Si 3p": 14, "Ga 4s": 2, "the rest": 5}, "states_at_the_fermi_level_per_eV_per_atom_of_its_element": {"Ba 5d": 0.67, "Ga 4s": 0.018, "Ga 4p": 0.27, "Si 3p": 0.17}}, "ground_state": {"method": "r²SCAN", "program": "our DFT code", "energy_above_hull_meV_per_atom": 0, "magnetic_order": "none"}, "notes_on_the_results": {"notes": ["Within 1.5 eV of the Fermi level the density of states, per eV and atom and averaged over about 0.1 eV, is highest (0.69) at the upper end of that range. Within 1.5 eV of the Fermi level it is lowest (0.008) at −0.90 eV."]}, "run_times": {"this_property": ["Our DFT code, r²SCAN single point with density of states, 2 runs (3 atoms, 700 k-points, 4,212-point k-mesh for the density of states): 26 to 27 s each on 4 vCPUs (AMD EPYC).", "Of these, the runs added for the analysis of the shells (methods run: r²SCAN) used 1.7 vCPU-minutes.", "Of these, the runs added for the analysis of the Fermi level (methods run: r²SCAN) used 1.8 vCPU-minutes.", "A calculation may also rest on runs that weren't added for it."]}}